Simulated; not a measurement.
{"formula": "FeRh6Zn", "space_group": "P4/mmm", "property": "plasma frequency and Fermi velocity", "method": {"name": "r²SCAN", "program": "The DFT code and BoltzTraP2 26.3.1", "known_error": "In our tests on 28 metals, its plasma frequencies missed the measured ones by 13% in the median and were mostly too high, most of all in the magnets Fe and FeSn, at 1.7 and 2.6 times the measured."}, "notes": ["BoltzTraP2 interpolated the bands from 11025 irreducible k-points. The sums over the Fermi surface are at 300 K, without spin–orbit coupling. The plasma frequency is Drude's, unscreened. All electrons are taken to have one mean free path λ, which isn't calculated. Correlations that make electrons heavier are left out.", "These are the figures of the magnetic order that is given, and can change much with that order.", "The remaining notes are on the crystal's structure and ground state.", "r²SCAN puts the magnetic metals Cr, Fe and Co too low in energy beside many of their compounds, so one that has been made can seem unstable, most of all where that element is among its competing phases.", "r²SCAN can give a metal moments that are too large, or that the real one lacks, and can choose the wrong order."], "structure": {"cell": {"a": 3.784, "c": 7.576}, "sites": [["Fe", "1a", 0, 0, 0], ["Rh", "1c", 0.5, 0.5, 0], ["Rh", "1d", 0.5, 0.5, 0.5], ["Rh", "4i", 0, 0.5, 0.2467], ["Zn", "1b", 0, 0, 0.5]], "relaxed_in": "r²SCAN", "starting_structure": "a calculated one from the Alexandria database"}, "values": {"plasma_frequency_eV": 4.47, "rms_fermi_velocity_1e5_m_per_s": 3.34, "resistivity_times_mean_free_path_1e-16_ohm_m2": 9.28, "lowest_plasma_frequency_eV": 3.69, "highest_plasma_frequency_eV": 4.81, "resistivity_times_mean_free_path_along_best_axis_1e-16_ohm_m2": 8.17, "resistivity_times_mean_free_path_along_worst_axis_1e-16_ohm_m2": 12.7}, "ground_state": {"method": "r²SCAN", "program": "dft", "energy_above_hull_meV_per_atom": 74, "magnetic_order": "antiferromagnetic"}, "notes_on_the_results": {"notes": ["The plasma frequency is 4.81 eV in the ab plane and 3.69 along c, with a root mean square of 4.47. On their own k-mesh, these sums have 0.93 states per eV and atom at the Fermi level.", "The resistivity times λ is 8.17 × 10⁻¹⁶ Ω m² in the ab plane and 12.7 along c, with a harmonic mean of 9.28."]}, "run_times": {"this_property": ["r²SCAN single point with band energies, 62 runs (16 atoms, 392 k-points, spin-polarised): from 23 s (bands at 45 k-points) to 1.9 min (bands at 334 k-points) on 16 vCPUs (AMD EPYC), summing to 72 min.", "BoltzTraP2, band interpolation and Boltzmann transport, 5 runs (16 atoms, 36 bands): from 5 s (45 irreducible k-points) to 34 s (1,586 irreducible k-points) on 4 vCPUs (AMD EPYC), summing to 63 s.", "BoltzTraP2, band interpolation and Boltzmann transport, 2 runs (16 atoms, 36 bands): 1.8 min (4,075 irreducible k-points) and 13 min (11,025 irreducible k-points) on 32 vCPUs.", "Together these used 27 vCPU-hours."]}}